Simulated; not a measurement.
{"formula": "BaCa2LaNi", "space_group": "P4/mmm", "property": "Bader charges", "method": {"name": "r²SCAN, with Bader's analysis of the density", "program": "our DFT code", "known_error": "In our tests on over 100 crystals, our DFT code's and VASP's mean charges of an element differed by 0.01 e in the median, and by about 0.3 e at most, in perchlorates, where our DFT code's match a calculation with all the electrons."}, "notes": ["A Bader charge is not an oxidation state: in a salt it's usually smaller, and in an alloy it also counts how the atoms share the space.", "Our own script averages the atoms' charges, and gives any maximum of the density on a bond between two like atoms of a non-metal or metalloid to those atoms.", "Electrons between the atoms, as in an electride, count as an atom's unless the density has a maximum there."], "values": {"mean_charges_e": {"Ba": 0.51, "Ca": 1.11, "La": 0.11, "Ni": -2.63}, "mean_basin_volumes_Å3": {"Ba": 44.1, "Ca": 21.0, "La": 46.7, "Ni": 49.7}, "electrons_outside_the_atoms_per_formula_unit": 0.22}, "structure": {"cell": {"a": 5.908, "c": 5.34}, "sites": [["Ba", "1a", 0, 0, 0], ["Ca", "2e", 0, 0.5, 0.5], ["La", "1c", 0.5, 0.5, 0], ["Ni", "1d", 0.5, 0.5, 0.5]], "relaxed_in": "r²SCAN", "starting_structure": "a calculated one from the Alexandria database"}, "ground_state": {"method": "r²SCAN", "program": "our DFT code", "energy_above_hull_meV_per_atom": 51, "magnetic_order": "none"}, "notes_on_the_results": {"notes": ["The density has maxima away from the nuclei, whose 0.22 electrons per formula unit belong to no atom.", "The basins leave out 2% of the cell, where the density is under 0.001 electrons per bohr³ or belongs to no atom."]}, "run_times": {"this_property": ["Our DFT code, r²SCAN single point with Bader charges (5 atoms, 490 k-points): 33 s on 4 vCPUs (Intel Xeon)."]}}